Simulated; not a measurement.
{"formula": "Mg2Ge", "space_group": "Fm-3m", "property": "phonon-limited carrier mobility", "of": {"carriers": "holes"}, "method": {"name": "An attempt at the Boltzmann equation with all phonons and electron–phonon matrix elements in PBEsol at the structure given", "program": "ABINIT 10.8.3"}, "caution": "Some of these results are doubtful; see the notes after them.", "structure": {"cell": {"a": 6.367}, "sites": [["Mg", "8c", 0.25, 0.25, 0.25], ["Ge", "4a", 0, 0, 0]], "relaxed_in": "r²SCAN", "starting_structure": "a measured one from the Crystallography Open Database"}, "values": {"drift_mobility_300K_cm2_per_V_s": null}, "measured": ["The measured static permittivity is 21.7 (quoted by Shaposhnikov et al., Journal of the Belarusian State University. Physics, 2017).", "The measured hole mobility is 110 cm²/(V s), at 300 K (quoted by Zaitsev et al., Thermoelectrics for Power Generation - A Look at Trends in the Technology, 2016).", "A static permittivity can change greatly with temperature where a phonon is soft.", "Defects scatter too, so a real sample's value tends to lie below a perfect crystal's."], "ground_state": {"method": "r²SCAN", "program": "our DFT code", "energy_above_hull_meV_per_atom": 0, "magnetic_order": "none"}, "notes_on_the_results": {"notes": ["No value is given, since we calculate the scattering in PBEsol, in which this crystal's valence and conduction bands overlap or lie under 0.1 eV apart, or else meet once spin–orbit coupling is added.", "The remaining notes are on the crystal's structure and ground state.", "In r²SCAN, a gap as narrow as this crystal's is often half the real one, or less."], "on_the_method": {"known_error": "It leaves out defects, dopants, polarons and two-phonon scattering, and our tests, in which ten mobilities came out 0.7 to 3.2 times those measured, had no run that failed a check, as this one did."}}, "run_times": {"this_property": ["ABINIT, PBEsol search for band valleys with its ground state (3 atoms): 26 s on 32 vCPUs (AMD EPYC)."]}}